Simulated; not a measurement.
{"material": "amorphous Hf₃₅Ti₃₄Sc₃₁ oxide", "nominal_atomic_percent": {"Hf": 12.3, "O": 64.85, "Sc": 10.9, "Ti": 11.95}, "how_its_cells_were_made": "The learned potential PET-MAD-S 1.6 cooled 6 melts of about 100 atoms (starting temperature 3700 to 4500 K) at 82 to 98 K/ps, with its pressure corrected to DFT's, to 45% of their starting temperature, and then to 300 K in a few ps. VASP, in r²SCAN+rVV10 without spin, then relaxed each glass's atoms and volume at 0 K. Springs kept the hot anions from pairing. So fast a quench leaves more disorder than a real glass has, and the composition may really crystallise or unmix.", "cell": "Number 6 of 6. One cell's values scatter about the glass's.", "atoms_in_the_cell": {"Hf": 12, "O": 66, "Sc": 12, "Ti": 12}, "structure": {"method": "A learned potential's quench, last relaxed in r²SCAN+rVV10 by our DFT code.", "cubic_cell_side_angstrom": 10.563, "positions_angstrom": {"Hf": [[0.66, 2.17, 2.55], [3.75, 7.92, 5.97], [6.55, 1.54, 4.4], [1.64, 10.38, 4.94], [7.7, 8.05, 1.09], [4.93, 9.06, 2.92], [4.55, 0.24, 7.49], [10.22, 7.47, 5.76], [9.23, 3.99, 5.79], [3.25, 5.44, 8.55], [0.31, 9.77, 0.82], [8.19, 2.69, 1.22]], "O": [[1.36, 7.95, 0.97], [2.21, 3.66, 5.71], [6.32, 7.41, 2.5], [3.26, 1.41, 8.6], [5.85, 1.19, 8.75], [3.13, 9.17, 4.24], [5.43, 2.93, 5.35], [5.42, 8.26, 4.77], [0.06, 1.17, 4.33], [7.89, 10.41, 4.39], [1.47, 5.26, 0.13], [2.44, 2.94, 1.53], [1.56, 8.29, 6.0], [8.66, 6.51, 1.99], [0.19, 5.46, 6.04], [4.55, 6.91, 9.77], [5.37, 8.65, 7.25], [8.26, 7.57, 5.2], [5.79, 5.54, 4.64], [7.09, 2.53, 2.77], [0.26, 6.87, 3.94], [3.14, 9.35, 7.34], [9.48, 8.18, 10.31], [4.79, 5.17, 1.72], [0.74, 2.19, 9.34], [10.1, 9.52, 5.18], [7.64, 8.06, 7.8], [7.49, 1.22, 0.18], [8.93, 3.07, 9.51], [4.84, 0.74, 3.29], [1.69, 5.61, 2.53], [3.09, 1.06, 6.02], [10.16, 2.5, 7.02], [4.68, 1.53, 0.58], [9.55, 1.14, 2.08], [9.76, 0.07, 9.86], [10.14, 3.61, 1.3], [0.43, 3.81, 3.85], [5.92, 0.27, 6.01], [9.07, 9.23, 1.97], [3.96, 3.67, 7.6], [7.11, 4.27, 0.44], [9.83, 5.45, 9.32], [6.26, 9.68, 1.5], [3.52, 9.77, 1.47], [4.76, 9.49, 9.54], [7.2, 9.27, 9.85], [8.2, 2.31, 5.34], [2.38, 1.36, 3.51], [3.47, 4.28, 3.54], [8.64, 0.14, 7.67], [8.7, 4.84, 4.04], [6.99, 6.71, 10.1], [5.89, 4.64, 8.8], [2.16, 7.2, 8.74], [0.79, 9.59, 3.01], [3.87, 4.41, 10.25], [4.28, 6.2, 6.97], [2.99, 6.49, 4.64], [1.55, 4.32, 8.35], [1.5, 0.78, 1.18], [7.79, 4.68, 6.96], [1.58, 9.53, 9.65], [10.3, 8.19, 7.85], [0.86, 0.23, 7.01], [3.81, 7.42, 2.36]], "Sc": [[3.18, 8.42, 10.41], [0.48, 6.99, 9.81], [7.93, 4.83, 9.03], [1.95, 2.43, 7.46], [5.6, 4.55, 6.6], [1.88, 7.75, 2.99], [4.6, 2.66, 9.31], [10.13, 5.35, 2.6], [7.49, 6.39, 3.8], [3.58, 2.52, 4.7], [6.94, 9.02, 5.94], [9.43, 0.84, 5.98]], "Ti": [[6.02, 0.27, 10.54], [4.46, 5.88, 3.47], [9.69, 1.58, 8.78], [1.38, 9.24, 7.84], [5.64, 5.36, 0.05], [9.5, 10.23, 3.43], [8.81, 9.15, 8.77], [3.38, 0.98, 1.82], [0.38, 4.03, 9.81], [5.97, 8.1, 8.93], [2.89, 4.61, 1.46], [1.63, 5.0, 4.66]]}}, "density": {"method": "The volume that VASP's r²SCAN+rVV10 gave after the learned potential's quench.", "known_error": "It was 4% from the measured density (root mean square) in 45 oxide glasses and dense films.", "g_per_cm3": 6.07}, "thermal_conductivity": {"method": "Calculated by the harmonic theory of Allen and Feldman, in r²SCAN+rVV10 without spin, by our plane-wave PAW DFT code. That relaxed the cell's atoms again at its volume, to 0.003 eV/Å, and found its force constants by perturbation theory, at 500 eV and Γ. They were interpolated to 4×4×4 wavevectors, with the long-ranged forces of the Born charges. A mode's diffusivity sums its couplings to the others by the heat flux, and we gave that sum's delta function a Gaussian's standard deviation of 1.2 meV, which is four spacings of the lower half of the modes. The modes have Bose–Einstein statistics, and the structure is frozen at every temperature. Anharmonicity, the long free paths of sound waves, any electrons' heat and a film's interfaces are left out.", "known_error": "It usually reads low, and it failed its check on films. For about 55 bulk oxide glasses at room temperature, it gave a median 0.8 of the measured value, and 0.65 to 1.1 for eight in ten. About a quarter of those were measured as diffusivities, which we multiplied by our own heat capacities. For 19 oxide and nitride films the median was 0.8 too, but that range was 0.5 to 1.6, and it predicted the changes between one laboratory's films no better than assuming none. In–Zn and In–Ga–Zn oxides read 0.45 to 0.75, and no oxide of Hf or Zr could be checked. Other temperatures are nearly unchecked, and the cold values can be much lower still, as Si₃N₄'s was at 100 K.", "at_300_k_w_per_m_k": 1.03, "along_x_y_and_z_at_300_k_w_per_m_k": [1.1, 0.999, 0.987], "by_temperature_w_per_m_k": {"100 K": 0.447, "150 K": 0.664, "200 K": 0.827, "250 K": 0.945, "300 K": 1.03, "400 K": 1.13, "500 K": 1.19, "600 K": 1.22}}, "dielectric_response": {"method": "Perturbation theory in r²SCAN+rVV10 by our DFT code, on a shifted 2×2×2 mesh, with the ions' part from the harmonic modes at Γ. One soft mode can dominate that part in a cell.", "known_error": "These weren't themselves checked against measurements. In 356 oxide cells both constants were a median 2% above those of a method in VASP, whose static constant erred by about 25% against measured oxides. That one was 1.6 to 1.8 times too high for five of nine films with much La or Zr, and only 0.4 to 0.6 of the four highest measured constants, those of Nb₂O₅, SrTa₂O₆, LaLuO₃ and a bismuth borate.", "electronic_dielectric_constant": 4.86, "static_dielectric_constant": 23.6, "mean_born_charges_e": {"Hf": 5.21, "O": -2.53, "Sc": 3.88, "Ti": 4.85}}, "run_times": ["r²SCAN+rVV10 relaxation, perturbation theory with a field and Allen–Feldman sums in our DFT code (102 atoms): 774 s on 16 vCPUs (AMD EPYC)."]}